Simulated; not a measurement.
{"formula": "VCu2", "space_group": "I4/mmm", "property": "orbital make-up of the electronic states", "method": {"name": "r²SCAN, with Löwdin's projections of the states", "program": "our DFT code", "known_error": "In our tests on 61 crystals, our DFT code and VASP agreed within 0.05 eV on a centre and 1 point on a share nine times in ten, but another choice of orbitals often changes a share by 10 to 60% of itself, and typically moves a centre by 0.1 eV, or by 0.3 for an early metal's d and 0.7 for a metal's p."}, "notes": ["Our DFT code projects the states on free atoms' orbitals, made orthogonal by Löwdin's method, and our own script averages over energy, so counts and shares are approximate.", "A shell's centre is the mean energy of the middle 80% of its filled states, over all its element's atoms, and its marks are the means around their 10% and 90% points. Its count includes its share of the bonds, so a formally empty shell has one too.", "Energies are from the Fermi level, and states are counted down to −12 eV, or −17 for V 3d. A shell may have gaps between its marks, so its centre is a mean and needn't be a level. Weight in a distant band can pull a mark far out, and the centre too.", "Densities of states are of both spins, and are converged to about 5%, except beside narrow peaks and in dips. Those at the Fermi level are averaged over about 0.1 eV, so beside a steep edge they take in its tail.", "The rest of the states lies in shells that aren't named, such as most elements' outer s, or in no orbital, as between the atoms. Most metals' empty p shells aren't projected on, so their neighbours' counts and shares take in part of that weight.", "The remaining notes are on the crystal's structure and ground state.", "r²SCAN can give a metal moments that are too large, or that the real one lacks, and can choose the wrong order."], "caution": "The crystal's structure or ground state is in some doubt; see the notes after the results.", "structure": {"cell": {"a": 2.568, "c": 11.167}, "sites": [["V", "2a", 0, 0, 0], ["Cu", "4e", 0, 0, 0.3282]], "relaxed_in": "r²SCAN", "starting_structure": "a calculated one from the Alexandria database"}, "values": {"filled_shells": {"V 3d": {"electrons_per_atom": 4.0, "centre_eV": -1.64, "lower_mark_eV": -4.1, "upper_mark_eV": -0.4}, "Cu 3d": {"electrons_per_atom": 9.7, "centre_eV": -3.29, "lower_mark_eV": -4.6, "upper_mark_eV": -2.0}}, "states_at_the_fermi_level_per_eV_per_atom": 0.63, "mean_states_per_eV_per_atom_in_ranges_from_the_fermi_level": {"−1.5 to 0 eV": 0.89, "−0.3 to 0 eV": 0.67, "0 to 0.3 eV": 0.67, "0 to 1.5 eV": 0.52}, "shares_at_the_fermi_level_percent": {"V 3d": 56, "Cu 3d": 17, "the rest": 26}, "states_at_the_fermi_level_per_eV_per_atom_of_its_element": {"V 3d": 1.06, "Cu 3d": 0.16}}, "ground_state": {"method": "r²SCAN", "program": "our DFT code", "energy_above_hull_meV_per_atom": 58, "magnetic_order": "antiferromagnetic"}, "notes_on_the_results": {"notes": ["Within 1.5 eV of the Fermi level the density of states, per eV and atom and averaged over about 0.1 eV, is highest (1.22) at −1.40 eV. It stays above half of that from −1.73 to −0.48 eV, which reaches beyond those 1.5 eV. Within 1.5 eV of the Fermi level it is lowest (0.28) at +1.10 eV.", "The remaining notes are on the crystal's structure and ground state.", "In its magnetic order, a distortion strains the crystal by up to 0.4%, which is averaged out in the structure that is given."]}, "run_times": {"this_property": ["Our DFT code, r²SCAN single point with density of states (6 atoms, 10×10×10 k-mesh, 6,498-point k-mesh for the density of states, spin-polarised): 85 s on 16 vCPUs (Intel Xeon)."]}}